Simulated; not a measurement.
{"formula": "Ca2I3Cl", "space_group": "C2/m", "property": "orbital make-up of the electronic states", "method": {"name": "r²SCAN+rVV10, with Löwdin's projections of the states", "program": "our DFT code", "known_error": "In our tests on 61 crystals, our DFT code and VASP agreed within 0.05 eV on a centre and 1 point on a share nine times in ten, but another choice of orbitals often changes a share by 10 to 60% of itself, and typically moves a centre by 0.1 eV, or by 0.3 for an early metal's d and 0.7 for a metal's p."}, "notes": ["Our DFT code projects the states on free atoms' orbitals, made orthogonal by Löwdin's method, and our own script averages over energy, so counts and shares are approximate.", "A shell's centre is the mean energy of the middle 80% of its filled states, over all its element's atoms, and its marks are the means around their 10% and 90% points. Its count includes its share of the bonds, so a formally empty shell has one too.", "Energies are from the valence-band top, and states are counted down to −17 eV. A shell may have gaps between its marks, so its centre is a mean and needn't be a level. Weight in a distant band can pull a mark far out, and the centre too.", "The shares of the highest filled and the lowest empty state are means over any states that are degenerate with them. Those within 0.3 eV can differ, since a flatter band nearby can outweigh that state.", "The rest of the states lies in shells that aren't named, such as most elements' outer s, or in no orbital, as between the atoms. Most metals' empty p shells aren't projected on, so their neighbours' counts and shares take in part of that weight.", "The empty d shell of Ca is projected on for the shares, and not for the counts.", "The d shell of Ca is wide enough to take in part of the neighbours' states, so its weight in the filled states can be too high.", "These states are calculated without spin–orbit coupling, which would split I 5p.", "The remaining notes are on the crystal's structure and ground state.", "The gap of a halide in r²SCAN+rVV10 is typically 25 to 35% too narrow, by our tests.", "With spin–orbit coupling a gap in r²SCAN+rVV10 is usually too narrow, so it needn't be nearer the real one than the gap without."], "caution": "The crystal's structure or ground state is in some doubt; see the notes after the results.", "values": {"filled_shells": {"I 5p": {"electrons_per_atom": 5.7, "centre_eV": -1.13, "lower_mark_eV": -2.1, "upper_mark_eV": -0.4}, "Cl 3p": {"electrons_per_atom": 5.8, "centre_eV": -2.69, "lower_mark_eV": -3.0, "upper_mark_eV": -1.7}}, "shares_within_0.3_eV_of_the_valence_band_top_percent": {"I 5p": 93, "Ca 3d": 3, "Cl 3p": 2, "the rest": 1}, "shares_within_0.3_eV_of_the_conduction_band_bottom_percent": {"Ca 3d": 83, "I 5p": 4, "Cl 3p": 1, "the rest": 12}, "shares_of_the_highest_filled_state_percent": {"I 5p": 92, "Cl 3p": 5, "Ca 3d": 1, "the rest": 2}, "shares_of_the_lowest_empty_state_percent": {"Ca 3d": 83, "I 5p": 4, "Cl 3p": 1, "the rest": 12}}, "structure": {"cell": {"a": 18.51, "b": 4.377, "c": 15.073, "beta": 131.35}, "sites": [["Ca", "4i", 0.2508, 0, 0.3721], ["Ca", "4i", 0.2442, 0, 0.8654], ["I", "4i", 0.1231, 0, 0.9384], ["I", "4i", 0.1188, 0, 0.4382], ["I", "4i", 0.3815, 0, 0.814], ["Cl", "4i", 0.3434, 0, 0.2856]], "relaxed_in": "r²SCAN+rVV10", "starting_structure": "a calculated one from the Alexandria database"}, "ground_state": {"method": "r²SCAN+rVV10", "program": "our DFT code", "energy_above_hull_meV_per_atom": 24, "magnetic_order": "none"}, "notes_on_the_results": {"notes": ["The remaining notes are on the crystal's structure and ground state.", "The crystal's relaxation moved far from the starting structure."]}, "run_times": {"this_property": ["Our DFT code, r²SCAN+rVV10 single point with density of states, 2 runs (12 atoms, 6×6×6 k-mesh, 13×13×13 k-mesh for the density of states): 3.1 to 4.6 min each on 16 vCPUs (Intel Xeon).", "Of these, the runs added for the analysis of the shells (methods run: r²SCAN+rVV10) used 50 vCPU-minutes.", "Of these, the runs added for the analysis of the band edges (methods run: r²SCAN+rVV10) used 73 vCPU-minutes.", "A calculation may also rest on runs that weren't added for it."]}}